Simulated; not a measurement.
{"formula": "Sr3Pd4As4", "space_group": "Immm", "property": "Bader charges", "method": {"name": "r²SCAN, with Bader's analysis of the density", "program": "our DFT code", "known_error": "In our tests on over 100 crystals, our DFT code's and VASP's mean charges of an element differed by 0.01 e in the median, and by about 0.3 e at most, in perchlorates, where our DFT code's match a calculation with all the electrons."}, "notes": ["Sites are numbered by element in the order of the structure's list, and are given only where an element's atoms differ by 0.05 e or more.", "A Bader charge is not an oxidation state: in a salt it's usually smaller, and in an alloy it also counts how the atoms share the space.", "Our own script averages the atoms' charges, and gives any maximum of the density on a bond between two like atoms of a non-metal or metalloid to those atoms.", "Electrons between the atoms, as in an electride, count as an atom's unless the density has a maximum there."], "values": {"mean_charges_e": {"Sr": 1.43, "Pd": -0.48, "As": -0.6}, "charges_of_unlike_sites_e": {"Pd1": -0.31, "Pd2": -0.64, "As1": -0.77, "As2": -0.42}, "mean_basin_volumes_Å3": {"Sr": 18.6, "Pd": 22.1, "As": 23.9}}, "structure": {"cell": {"a": 4.368, "b": 4.387, "c": 25.001}, "sites": [["Sr", "2a", 0, 0, 0], ["Sr", "4j", 0.5, 0, 0.1483], ["Pd", "4i", 0, 0, 0.2488], ["Pd", "4j", 0.5, 0, 0.4025], ["As", "4i", 0, 0, 0.4486], ["As", "4j", 0.5, 0, 0.3037]], "relaxed_in": "r²SCAN", "starting_structure": "a calculated one from the Alexandria database"}, "ground_state": {"method": "r²SCAN", "program": "our DFT code", "energy_above_hull_meV_per_atom": 19, "magnetic_order": "none"}, "notes_on_the_results": {"notes": ["The remaining notes are on the crystal's structure and ground state.", "The crystal lies 19 meV per atom above another structure of this formula, one from OQMD in space group Pmmm."]}, "run_times": {"this_property": ["Our DFT code, r²SCAN single point with Bader charges (11 atoms, 400 k-points): 61 s on 4 vCPUs (Intel Xeon)."]}}